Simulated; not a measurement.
{"formula": "Zn", "space_group": "P6_3/mmc", "property": "the elastic constants, and the bulk, shear and Young's moduli", "method": {"name": "small strains, starting from the crystal as relaxed in PBEsol", "program": "our DFT code", "run_in": "PBEsol", "as_run": ["Our DFT code strained the relaxed crystal, in PBEsol."], "by_quantity": ["bulk modulus: PBEsol, Hill's mean"], "in_general": "The cell is strained slightly along each independent direction, its atoms are relaxed, and the elastic constants are read from the stresses, in the ground state's own method and magnetic order. The moduli are Hill's means for a dense polycrystal at 0 K. They say how a perfect crystal gives at first, and nothing of when it yields or breaks. Our DFT code, VASP or ABINIT gives the forces and stresses, and our own scripts fit the constants to them. Outside our DFT code they also relax the atoms, and they correct VASP's stress for its cutoff."}, "notes": ["Our DFT code strained the relaxed crystal, in PBEsol."], "values": {"bulk_modulus_in_GPa": 86, "shear_modulus_in_GPa": 45, "Young's_modulus_in_GPa": 116}, "structure": {"cell": {"a": 2.615, "c": 4.769}, "sites": [["Zn", "2c", "1/3", "2/3", 0.25]], "relaxed_in": "PBEsol", "starting_structure": "a measured one from the Crystallography Open Database"}, "notes_on_the_results": {"notes": ["Elastic constants in GPa (atoms relaxed under strains of about 2%, x along a and y in the plane of a and b): C₁₁ = 195, C₁₂ = 54.1, C₁₃ = 66.7, C₃₃ = 79.6, C₄₄ = 44.5.", "A polycrystal, by Hill's mean: bulk modulus 85.6 GPa, shear modulus 45.5 GPa, Young's modulus 116 GPa, Poisson's ratio 0.27."]}, "run_times": {"this_calculation": ["Our DFT code, PBEsol relaxation in a fixed cell for the elastic constants, 2 runs (2 atoms, 16,337 k-points, 1 step): 7 s each on 4 vCPUs (Intel Xeon).", "Our DFT code, PBEsol relaxation in a fixed cell for the elastic constants, 2 runs (2 atoms, 16,337 k-points): 12 s (1 step) and 13 s (3 steps) on 16 vCPUs (AMD EPYC).", "Together these used 7.6 vCPU-minutes."]}}